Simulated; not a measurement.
{"property": "core-level binding energies and their shifts (XPS)", "surface": "bare W(110)", "species": "B2H6 (diborane), adsorbed whole. 1 of its B is bonded to 2 W of the surface; 2 of its H are each bonded to 1 W of the surface.", "structure_from": "r²SCAN+rVV10 in our DFT code relaxed it, after a search with a learned potential. It's the lowest structure found in which the adsorbate stays whole, but the search also met a lower product of a reaction. In that functional it lies at -1.54 eV from the clean slab and the free adsorbate.", "series": ["Core levels after adsorption of B2H6 on the close-packed faces of bare metals, changing the metal", "Core levels after adsorption of B2H6 on the metals, nitrides and oxides that meet in selective deposition, changing the surface"], "slab": "The slab was cut from the bulk crystal, with 4 atomic layers. The lowest 2 are held at the bulk's places. Here its cell has 64 W, 2 B and 6 H in all, on 1.13 nm², which makes 0.88 of the added species per nm².", "definition": "A binding energy is the energy that takes one electron out of that atom's core shell, with the other electrons relaxed and the nuclei held, as in the main line of an X-ray photoelectron spectrum (XPS). It counts from the Fermi level. For a shift from a gas, the clean face's work function is added. A shift is this line less the other, so that a positive one is a higher binding energy. Its initial-state part is the change in the depth of the shell's Kohn–Sham level without a hole, and its final-state part is the rest, which is negative where the hole is better screened. Satellites, multiplets and vibrations are left out.", "method": "Plane-wave PAW DFT in VASP 6.6.1, in r²SCAN, RPBE and PBEsol, all on that one structure, with a cutoff of 450 eV, real-space projectors, Gaussian smearing of 0.15 eV, a Γ-centred 3×3 mesh, and the Coulomb kernel cut off across the vacuum. The PAW files are W_sv_GW, B and H. Each energy is the difference of two self-consistent total energies, with and without the hole (ΔSCF). The hole is spherical and has no spin, and the rest of the core is frozen. The runs have no spin. The electron goes to the Fermi level. Our own classical correction, for a charge and its mirror image with the calculated dipole, takes out the repulsion of the hole's periodic images. Charges are Bader's, from critic2, and count the hole's own. They're only a rough guide to a shift, since a hole makes its atom's basin swell, and the border between two atoms of one element moves easily. So a species' gain of Bader electrons overstates what the hole draws from the slab, most of all where its atom is bonded to the surface. A bond here is a distance within about 0.4 Å of the sum of two covalent radii.", "scale": "The calculation gives only differences, so each functional is made to match one measured line of each element, which no shift depends on: B 1s at 199.98 eV in BCl3 gas (as given by Beach, 1985); W 4f7/2 at 31.4 eV from the Fermi level in tungsten (as given by the X-Ray Data Booklet).", "known_errors": "Our lab check was on faces of metals, clean and with atoms or small molecules. r²SCAN missed 19 measured shifts of the substrate's own top atoms by 0.07 eV on average, or 20% of their mean size (RPBE by 0.06 eV and PBEsol by 0.06 eV), and by 0.1 at most, and had the right sign in 15 of the 15 of 0.2 eV or more. It missed 34 binding energies by 0.20 eV on average, or 0.05% (RPBE by 0.26 eV and PBEsol by 0.27 eV), and by 0.7 at most. In a change of those from one species or surface to another it missed by 0.29 eV, or 23% of the changes' mean size. That met our own marks. It had no case like this one, with such a species on this sort of substrate, so these values' errors may be larger. On the molecules by which we chose the PAW files, r²SCAN's shifts differed on average from those of all-electron PySCF, whose whole core relaxes, by 0.10 eV for B (3%; 5 molecules; 0.12 eV in the final-state part alone) and 0.07 eV for W (1%; 4 molecules; 0.03 eV in the final-state part alone). In tests on Al, Cu or Ru, a line moved by 0.02 eV on average and 0.07 at most with the holes twice as far apart, at the same coverage (6 holes, in PBEsol); by 0.01 eV on average and 0.02 at most with a finer k-mesh (6 holes, in PBEsol); by 0.04 eV on average and 0.14 at most with a cutoff of 600 eV and exact projectors (6 holes, in r²SCAN). At the top of a tall species the holes' distance moved one by 0.11 eV. No thicker slab of a metal was tested. No shift of a surface species from a free molecule was checked against measurements, and such a one also has the error of the face's vacuum level. The lines are for this coverage, and include the field of the species in the other cells. In three PBEsol tests outside metals, a quarter of the coverage moved a line by 0.14 to 0.37 eV, or 14 to 27% of the species' change to the vacuum level. A line also depends on its structure: bonds 0.02 Å shorter moved one molecule's Hf 4f by 0.22 eV.", "doubts_on_the_structure": ["It counts as whole, but has 2 B–H bonds stretched by over 18%, and so has gone part of the way to a reaction."], "substrate": {"about": "Its own lines are of a hole in a supercell of 64 atoms of the bulk crystal, at the slab's calculated lattice. The scales' crystals have lattices of their own, so even a pure metal's line can differ a little from the one that sets its scale.", "binding_energy_eV": {"W 4f7/2": {"r²SCAN": 31.39, "RPBE": 31.39, "PBEsol": 31.39}}, "clean_face's_work_function_eV": {"r²SCAN": 4.92, "RPBE": 4.68, "PBEsol": 4.92}, "work_function_with_the_species_in_r²SCAN_eV": 4.9}, "lines": [{"line": "B 1s", "atom": "B1", "which_is": "B in B2H6, bonded to 4 H and B, and to 2 W of the surface", "atoms_like_it_with_itself": 1, "bond_lengths_ang": {"H": [1.38, 1.38, 1.43, 1.43], "B": [1.8], "surface W": [2.32, 2.32]}, "height_over_the_clean_face's_outermost_heavy_atom_ang": 1.9, "binding_energy_eV": {"r²SCAN": 190.37, "RPBE": 190.71, "PBEsol": 190.61}, "shifts": [{"from": "free B2H6's B bonded to 4 H and B", "eV": {"r²SCAN": -1.51, "RPBE": -1.71, "PBEsol": -1.49}, "initial-state_part_in_r²SCAN_eV": 2.24, "final-state_part_in_r²SCAN_eV": -3.75}], "in_r²SCAN": {"bader_charge_without_and_with_the_hole_e": [0.86, -0.44], "species'_gain_of_bader_electrons_with_the_hole": 1.0, "correction_for_the_hole's_images_already_included_eV": 0.0}}, {"line": "B 1s", "atom": "B2", "which_is": "B in B2H6, bonded to 4 H and B", "atoms_like_it_with_itself": 1, "bond_lengths_ang": {"H": [1.19, 1.19, 1.29, 1.29], "B": [1.8]}, "height_over_the_clean_face's_outermost_heavy_atom_ang": 3.7, "binding_energy_eV": {"r²SCAN": 188.73, "RPBE": 189.09, "PBEsol": 188.91}, "shifts": [{"from": "free B2H6's B bonded to 4 H and B", "eV": {"r²SCAN": -3.15, "RPBE": -3.33, "PBEsol": -3.19}, "initial-state_part_in_r²SCAN_eV": -0.13, "final-state_part_in_r²SCAN_eV": -3.02}], "in_r²SCAN": {"bader_charge_without_and_with_the_hole_e": [1.77, -0.24], "species'_gain_of_bader_electrons_with_the_hole": 0.79, "correction_for_the_hole's_images_already_included_eV": -0.06}}, {"line": "W 4f7/2", "atom": "W3", "which_is": "surface W bonded to H and 10 W, and to B of the species", "atoms_like_it_with_itself": 2, "bond_lengths_ang": {"H": [1.79], "W": "2.72 to 3.18", "species B": [2.32]}, "height_over_the_clean_face's_outermost_heavy_atom_ang": 0.1, "binding_energy_eV": {"r²SCAN": 31.08, "RPBE": 31.1, "PBEsol": 31.09}, "shifts": [{"from": "the substrate's own line", "eV": {"r²SCAN": -0.31, "RPBE": -0.29, "PBEsol": -0.3}, "initial-state_part_in_r²SCAN_eV": -0.23, "final-state_part_in_r²SCAN_eV": -0.08}], "in_r²SCAN": {"bader_charge_without_and_with_the_hole_e": [0.23, -0.4], "correction_for_the_hole's_images_already_included_eV": 0.0}}], "agreement_of_the_functionals": {"shifts_whose_sign_they_agree_on": 3, "shifts_whose_sign_they_disagree_on": 0, "their_mean_span": "0.14 eV, or 8% of the shifts' mean size"}, "clean_face's_top_atoms'_binding_energies_in_r²SCAN_eV": ["W bonded to 10 W, 0.0 Å deep: 31.16", "W bonded to 14 W, 2.2 Å deep: 31.40"], "structure": {"about": "In Å, with z along the outward normal. The atoms with lines are numbered, and the rest of the species and the slab's nearest atoms follow.", "cell_ang": [[10.951, 0.0, 0.0], [-3.65, 10.325, 0.0], [0.0, 0.0, 21.0]], "atoms": ["B1 0.00 0.00 0.00", "B2 0.02 0.01 1.80", "W3 0.44 -1.29 -1.88", "H 0.68 -1.25 -0.10", "H -0.88 -0.43 0.97", "H -0.69 1.25 -0.10", "H -0.42 0.96 2.35", "H 0.90 0.43 0.95", "H 0.46 -0.94 2.36", "W -0.48 1.28 -1.88", "W 1.35 0.01 -4.12", "W 3.19 -1.30 -1.95", "W 1.36 -3.88 -1.94", "W -0.48 -2.60 -4.13", "W -2.33 -1.31 -1.97", "W -3.23 1.28 -1.95", "W -1.38 -0.02 -4.12", "W 2.25 -2.58 -4.10", "W -1.38 -3.88 -1.96", "W 2.29 1.30 -1.97", "W 2.25 -6.45 -1.94"]}, "run_times": ["the ground state of a slab in VASP, in PBEsol and then RPBE and then r²SCAN (72 atoms): 3,472 s on 16 vCPUs (AMD EPYC).", "a core hole of a slab in VASP, in PBEsol and then RPBE and then r²SCAN, 3 runs (72 atoms): 5,538 to 10,033 s each on 16 vCPUs (AMD EPYC)."]}